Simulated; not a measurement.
{"formula": "Y2CuSn6", "space_group": "Cmmm", "property": "optical response and colour of a metal", "method": {"name": "r²SCAN", "program": "dft", "known_error": "In our tests on 21 metals, its reflectance near 633 nm missed the measured one by 4 percentage points in the median, but by 19 to 28 in copper, TiN and AuAl₂, and in an earlier test by 38 in VN."}, "notes": ["The spectrum is that of independent particles, without local fields or spin–orbit coupling. The free electrons' damping isn't calculated, but taken as 0.1 eV. The transitions between bands are smeared by 0.1 eV, and their lifetimes, which would smooth peaks and dips, are left out.", "A reflectance is a flat surface's at normal incidence, and the colour is that of its mirror reflection in daylight. They and ε are means over polarisations. The film is free-standing and has that mean ε, and the sunlight is AM1.5G. The sphere is far smaller than the wavelength, and a value for a range is a mean over photon energy.", "The lowest plasmon is taken as the first energy at which ε₁ rises through zero with an ε₂ under 2, or under 5 if that zero is sharp. The strongest peak of energy loss can lie far higher. Over 8 eV ε₁ often grazes zero, so the plasmon can be many eV wide, and another zero could have counted. Its energy hasn't been tested against measurement.", "The remaining notes are on the crystal's structure and ground state.", "r²SCAN puts grey tin, the reference for Sn, about 0.1 eV per atom too far below white tin, the metal (against the real difference in Mehl et al., arXiv:2010.07168). So a metal's formation energy can be about 0.1 eV too high for each Sn atom, as our fit to measured intermetallics also finds, with a wide scatter. That changes its energy above the hull only where elemental Sn is a competing phase."], "values": {"unscreened_plasma_energy_of_free_electrons_eV": 4.46, "least_unscreened_plasma_energy_over_polarisations_eV": 2.77, "polarisation_of_plasmon_and_onset": "along a", "lowest_plasmon_eV": 13.91, "interband_onset_eV": null, "reflectance_percent": {"450 nm": 62, "550 nm": 63, "633 nm": 65, "650 nm": 66}, "permittivity_at_633_nm": {"ε1": -7.9, "ε2": 25}, "interband_ε2": {"0.5 eV": 86, "0.75 eV": 71, "1 eV": 41, "1.25 eV": 35, "1.5 eV": 34, "2 eV": 24, "3 eV": 15, "5 eV": 6.8}, "plasmonic_quality_−ε1/ε2_at_633_nm": 0.32, "colour_CIELAB": {"L*": 83, "a*": 1, "b*": 1, "C*": 2}, "sunlight_absorbed_by_an_opaque_piece_percent": 33, "daylight_through_a_10_nm_film_percent": 18, "width_of_hyperbolic_range_eV": 0.0, "absorption_of_a_small_sphere_in_water_um2_per_um3": {"400 to 700 nm": 13, "700 to 1350 nm": 3.5}, "mean_interband_ε2_from_800_to_2500_nm": 51}, "structure": {"cell": {"a": 4.387, "b": 22.56, "c": 4.493}, "sites": [["Y", "4i", 0, 0.1761, 0], ["Cu", "2c", 0.5, 0, 0.5], ["Sn", "4i", 0, 0.4307, 0], ["Sn", "4j", 0, 0.0713, 0.5], ["Sn", "4j", 0, 0.2938, 0.5]], "relaxed_in": "r²SCAN", "starting_structure": "a calculated one from the Open Quantum Materials Database"}, "ground_state": {"method": "r²SCAN", "program": "dft", "energy_above_hull_meV_per_atom": 21, "magnetic_order": "none"}, "notes_on_the_results": {"notes": ["The free electrons' plasma energy is 4.46 eV (5.4 along a, 2.8 along b and 4.7 along c). The plasmon is given for light polarised along a, where the crystal conducts best. With the transitions between bands, the lowest plasmon lies at 13.91 eV, where that polarisation's ε₁ rises through zero and ε₂, with the free electrons' part, is 0.23.", "For light polarised along a, the ε₂ of the transitions between bands is already over 1 at 0.3 eV, the lowest energy that is looked at, so no onset is given. A clear window, in which it stays under 1 just above the plasmon, is looked for only where the plasmon lies under 5 eV.", "At 633 nm, depending on the polarisation, it reflects 68% along a, 62% along b and 64% along c, a contrast of 6 points.", "The absorption of a small sphere of it in water has no strong, clear peak between 0.5 and 5 eV, but rises to 77 μm² per μm³ by 5 eV. The sphere's plasmon needs ε₁ near −3.5 and a small ε₂.", "From 0.37 eV to 1.75 eV, ε₁ is negative for one polarisation and positive for another. But to count as hyperbolic it has to be larger in size than ε₂ in both, and no such range is 0.05 eV wide. Within that stretch it comes nearest at 1.40 eV, where ε is −15 + 37i along a, 15 + 38i along b and −19 + 28i along c."]}, "run_times": {"this_property": ["r²SCAN single point with independent-particle optics (9 atoms, 320 k-points, 160-point k-mesh for the optics, 135 bands, k·p interpolation between the k-points): 1.9 min on 4 vCPUs (AMD EPYC)."]}}